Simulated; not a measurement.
{"formula": "WMnPt14", "space_group": "P4/mmm", "property": "relaxed structure and formation energy", "method": {"name": "r²SCAN", "program": "our DFT code", "known_error": "On magnetic metals in our tests, it missed measured formation enthalpies by 0.08 eV per atom and volumes by 2% on average. Its competing phases and elements may have used any of our builds. Put on one zero, their energies agreed within 0.13 meV per atom in nine of ten, but about one magnetic run in fifty ended in another state."}, "notes": ["A learned potential took the relaxation's first steps, and DFT finished it. No distortion of lower symmetry was looked for, except any that an order of spins or orbitals brings, so the crystal may be unstable against one.", "The values with spin–orbit coupling rest on a further run, with no atom moved and the spins started along c. All the others leave it out. In our tests on six compounds, our DFT code and VASP differed by 0.01 eV per atom on average in the coupling's effect on the formation energy.", "The hull is built from a list of measured and predicted phases of these elements, in the same method. Most of those were relaxed by a learned potential and then loosely by DFT, which in a few left the potential's cell as it was.", "In our tests the cohesive energies of 22 transition metals missed by 0.4 eV per atom on average, and a compound carries its elements' errors in proportion.", "The states at the Fermi level are averaged over about 0.1 eV.", "A label such as Pt1 counts that element's sites, in the structure's order.", "The formation energy is relative to bcc W, antiferromagnetic δ-Mn (lower in r²SCAN than its usual form) and fcc Pt.", "Our list of phases has no other structure of this formula, so none was compared.", "r²SCAN can give a metal moments that are too large, or that the real one lacks, and can choose the wrong order."], "values": {"formation_energy_eV_per_atom": -0.23, "energy_above_hull_meV_per_atom": 22, "cohesive_energy_eV_per_atom": 5.9, "band_gap_eV": 0.0, "states_at_fermi_level_per_eV_per_atom": 0.98, "unenhanced_sommerfeld_coefficient_mJ_per_K2_per_mol_of_atoms": 2.3, "density_g_per_cm3": 20.28, "volume_Å3_per_atom": 15.2, "magnetic_order": "antiferromagnetic", "kind_of_order_is_decided_in_this_method": true, "net_moment_μB_per_formula_unit": 0.0, "formation_energy_with_spin_orbit_eV_per_atom": -0.215, "band_gap_with_spin_orbit_eV": 0.0, "states_at_fermi_level_with_spin_orbit_per_eV_per_atom": 0.95, "dimensions_of_bonding": 3, "is_polar": false, "nearest_neighbours_Å": {"W–Pt": 2.73, "Pt–Pt": 2.74, "Mn–Pt": 2.75}, "neighbours": {"W": "12 Pt (8 at 2.73 and 4 at 2.77 Å) [cuboctahedron]", "Mn": "12 Pt (8 at 2.75 and 4 at 2.77 Å) [cuboctahedron]", "Pt1, Pt2 and Pt3": "12 Pt at 2.77 to 2.84 Å [cuboctahedron]", "Pt4": "8 Pt at 2.74 Å, 2 W at 2.77 Å and 2 Mn at 2.77 Å [cuboctahedron]", "Pt5": "1 W at 2.73 Å, 10 Pt at 2.74 to 2.84 Å and 1 Mn at 2.75 Å [cuboctahedron]"}, "shortest_distances_of_other_pairs_Å": {"W–Mn": 3.92}, "lowest_mixture_of_other_formulas": [{"formula": "WPt8", "space_group": "I4/mmm", "share_of_atoms": 0.562, "formation_energy_eV_per_atom": -0.208, "structure_is_from": "OQMD"}, {"formula": "MnPt5", "space_group": "Cmmm", "share_of_atoms": 0.25, "formation_energy_eV_per_atom": -0.357, "structure_is_from": "Alexandria"}, {"formula": "MnPt8", "space_group": "I4/mmm", "share_of_atoms": 0.188, "formation_energy_eV_per_atom": -0.241, "structure_is_by_analogy": true}], "energy_above_that_mixture_meV_per_atom": 22}, "structure": {"cell": {"a": 5.547, "c": 7.902}, "sites": [["W", "1a", 0, 0, 0], ["Mn", "1c", 0.5, 0.5, 0], ["Pt", "1b", 0, 0, 0.5], ["Pt", "1d", 0.5, 0.5, 0.5], ["Pt", "2e", 0, 0.5, 0.5], ["Pt", "2f", 0, 0.5, 0], ["Pt", "8r", 0.2484, 0.2484, 0.2421]], "relaxed_in": "r²SCAN", "before_relaxation": {"source": "a calculated one from the Alexandria database", "space_group": "P4/mmm", "cell": {"a": 5.622, "c": 7.854}, "sites": [["W", "1a", 0, 0, 0], ["Mn", "1c", 0.5, 0.5, 0], ["Pt", "1b", 0, 0, 0.5], ["Pt", "1d", 0.5, 0.5, 0.5], ["Pt", "2e", 0, 0.5, 0.5], ["Pt", "2f", 0, 0.5, 0], ["Pt", "8r", 0.249, 0.249, 0.2423]]}}, "run_times": {"relaxation_and_ground_state": ["The learned potential PET-OMat, first guess at the structure, which DFT may not use (16 atoms): 10 s on 4 vCPUs (AMD EPYC).", "Our DFT code, r²SCAN single point, 2 runs (16 atoms, spin-polarised): 25 s (36 k-points) and 47 s (192 k-points, light settings) on 4 vCPUs (Intel Xeon).", "Our DFT code, r²SCAN single point, 12 runs (spin-polarised): from 7 s (16 atoms, 256 k-points, light settings) to 2.5 min (64 atoms, 48 k-points, light settings) on 16 vCPUs, summing to 8.7 min.", "Our DFT code, r²SCAN relaxation, 3 runs (spin-polarised): from 30 s (16 atoms, 864 k-points, 4 steps) to 70 s (32 atoms, 432 k-points, 4 steps) on 16 vCPUs, summing to 2.5 min.", "Our DFT code, r²SCAN single point with band energies (32 atoms, 432 k-points, bands at 58 k-points, spin-polarised): 4.8 min on 16 vCPUs (Intel Xeon).", "Our DFT code, r²SCAN single point with density of states (32 atoms, 54 k-points, 432-point k-mesh for the density of states, spin-polarised): 31 s on 16 vCPUs (AMD EPYC).", "Our DFT code, r²SCAN+SOC single point with density of states (32 atoms, 54 k-points, 432-point k-mesh for the density of states): 3.5 min on 16 vCPUs (Intel Xeon).", "Together these used 5.4 vCPU-hours."]}}